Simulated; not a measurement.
{"material": "amorphous SiO₂/largely crystalline HfO₂ with an oxide layer of 50% Ga and 50% Sr", "family": "dipole layers between amorphous silica and largely crystalline hafnia", "design": {"dopant": "Sr", "codopant": "Ga", "share": 50}, "added_cations_1e14_per_cm2": {"Ga": 3.63, "Sr": 3.63}, "method": "Learned potentials made this structure. NEP89 quenched the two films, and PET-MAD relaxed them, and then, with every mass set to 25 u, melted the middle of the stack at 5000 K, held it at 3200 K for 4.5 ps, cooled it to 1400 K in 9 ps and then to 100 K, and relaxed it. r²SCAN at 500 eV (PAW, Γ point, dipole correction) then relaxed it for up to 12 steps, towards 0.12 eV/Å. Atoms tagged 0 stayed where the potentials put them, and those tagged 2 moved as one body. The undoped stacks' and crystalline oxides' values were calculated beforehand in the DFT code, with the same PAW files. A threshold shift is the vacuum step of a blank, which is the same stack with a layer of HfO₂, less this stack's.", "check_against_measurements": "This method missed its check: for six elements, differences between mean shifts were 0.32 V off, where 0.25 was allowed and predicting no change gives 0.44. That supports a large change's direction, and not its size. The other quantities are unchecked. No measured shift was compared for Ga. Measured with Sr alone, in other stacks: the most negative of five caps of unknown dose (Kirsch et al., Applied Physics Letters, 2008), whose shifts were 0.25 to 0.6 V in size (Sivasubramani et al., VLSI Symposium 2007).", "limits": "There is no silicon channel, gate metal or fixed charge, and the layer was put at the interface by hand. The potentials have no explicit long-range electrostatics. PET-MAD's energies favour large dipoles more than r²SCAN's do, so it probably exaggerates differences between layers. The slab's free faces can set its gap. The melt's height is fixed by an assumed volume for each oxide, which the added thickness mostly repeats.", "note": "This is one small glass. Its step scatters from glass to glass by 0.6 to 1.2 V, depending on the layer, so only the mean of many is a prediction. A state's shares are as the DFT code divides it among the atoms, and another division would give other shares.", "zero_of_the_shifts": "The blank only adds HfO₂ to HfO₂, which should shift nothing, yet its vacuum step lies 0.26 ± 0.05 V from that of the stack with no layer, for an unknown cause. So the zero of these shifts is unsure by about that much, and those from the blank were mostly more negative than the measured ones.", "threshold_shift_of_all_cells_V": {"mean": -0.615, "standard_error": 0.08, "cells": 128, "mean_from_the_stack_with_no_layer": -0.35}, "r2SCAN": {"vacuum_step_hafnia_less_silica_eV": -1.107, "slab_gap_eV": 3.591, "highest_filled_state_shares": {"Si": 0.0, "O": 0.96, "Hf": 0.02, "Ga": 0.02, "Sr": 0.01}, "lowest_empty_state_shares": {"Si": 0.04, "O": 0.51, "Hf": 0.39, "Ga": 0.04, "Sr": 0.03}, "threshold_shift_V": -0.759, "largest_force_left_eV_per_angstrom": 0.066, "dopants": {"Ga": {"effective_coordination_number": 4.5, "oxygen_bond_angstrom": 1.896, "share_of_its_oxygens_on_Si": 0.42, "share_of_its_oxygens_on_Hf": 0.68}, "Sr": {"effective_coordination_number": 4.76, "oxygen_bond_angstrom": 2.526, "share_of_its_oxygens_on_Si": 0.6, "share_of_its_oxygens_on_Hf": 0.65}}, "Si_O_Si_bridges": 39, "oxygens_on_one_Si": 18, "O_O_bonds": 0}, "structure_from_the_learned_potentials": {"cell_angstrom": [10.5, 10.5, 29.0], "elements": "Si O O O O Si O Si O O O O O O O O Si O O O O Si Si O Si Si Si Si O O O O O O O O O Si O O O Si Si O O O Si O Si Si Si Si O O Si O O O O O O O Si Si O O Si Si O Si O O O O O O O Hf O O O O O O Hf Hf Hf Hf Hf Hf Hf O O Hf Hf Hf Hf Hf Hf Hf Hf Hf Hf O O O O O Hf O O O Hf O O Hf O O O O O O O O O O O O O Hf O O Hf O O O O O Hf O O O O O Ga Ga Sr O O O Sr Sr Ga O O O O Sr O Ga O O", "tags": "000001100110010111111111100010001000000110111110011101001001010011111110221112121112121112222121111112212212211121221112221222122211222211122112111111111111111111", "positions_angstrom": [[9.438, 1.567, 7.415], [3.667, 6.087, 7.574], [10.252, 8.343, 5.794], [7.912, 2.169, 7.568], [0.241, 3.894, 8.696], [5.617, 7.946, 13.67], [6.938, 5.243, 11.13], [0.986, 3.529, 7.323], [6.335, 0.138, 7.329], [10.125, 5.23, 15.229], [6.109, 1.84, 9.248], [3.45, 8.221, 9.098], [4.907, 9.695, 5.438], [0.851, 4.591, 13.083], [9.073, 8.654, 8.294], [2.344, 5.409, 15.17], [1.678, 8.347, 13.367], [3.367, 1.712, 12.986], [1.183, 5.472, 10.612], [6.664, 1.514, 11.838], [7.691, 7.719, 10.461], [6.399, 6.733, 10.83], [6.858, 2.461, 13.176], [4.989, 9.458, 13.461], [10.336, 5.01, 9.771], [6.342, 1.71, 7.685], [2.511, 9.424, 8.508], [1.383, 8.343, 5.998], [7.205, 7.884, 14.158], [2.467, 2.821, 7.445], [5.47, 8.047, 7.378], [5.261, 2.635, 6.868], [4.593, 2.852, 10.984], [9.355, 0.16, 6.634], [1.267, 4.969, 6.649], [10.402, 2.577, 6.559], [9.43, 6.233, 9.035], [3.481, 10.419, 5.849], [10.253, 1.352, 8.809], [1.659, 10.247, 9.615], [5.413, 6.583, 9.565], [2.72, 5.62, 6.328], [1.022, 4.616, 14.731], [9.363, 4.272, 10.818], [4.661, 0.186, 10.735], [2.578, 2.394, 17.472], [1.853, 5.413, 12.112], [7.583, 8.795, 6.049], [6.082, 9.27, 6.514], [4.079, 3.128, 12.483], [5.506, 1.554, 10.667], [9.102, 7.792, 9.611], [2.229, 6.995, 5.564], [10.23, 0.74, 11.414], [9.071, 9.065, 6.705], [2.196, 9.582, 5.279], [5.644, 7.331, 12.132], [1.453, 8.596, 7.604], [3.56, 4.339, 5.661], [8.866, 6.113, 12.673], [3.37, 10.364, 7.49], [9.982, 8.957, 10.424], [4.518, 7.212, 8.387], [3.714, 2.834, 6.348], [5.405, 3.246, 13.481], [7.975, 3.595, 12.904], [3.237, 2.268, 18.966], [8.304, 4.809, 11.9], [3.223, 4.503, 12.306], [0.098, 0.116, 10.002], [3.826, 8.728, 17.32], [3.457, 1.497, 5.418], [0.3, 9.88, 21.694], [3.804, 2.106, 21.902], [9.826, 5.959, 19.065], [8.866, 9.74, 15.524], [10.231, 3.817, 17.573], [7.303, 0.633, 23.283], [5.744, 5.86, 19.923], [7.299, 9.879, 21.696], [2.107, 2.869, 20.065], [7.61, 9.627, 17.943], [1.792, 5.333, 19.305], [5.551, 7.04, 23.714], [7.631, 5.625, 19.629], [3.802, 0.632, 23.282], [8.422, 2.276, 18.358], [7.446, 8.423, 16.489], [0.247, 8.904, 15.927], [2.051, 8.471, 22.179], [9.052, 3.224, 22.198], [9.05, 4.598, 23.668], [2.053, 1.783, 23.718], [9.032, 5.483, 17.003], [5.552, 8.47, 22.178], [10.368, 10.261, 19.629], [0.709, 1.947, 16.76], [0.385, 3.938, 19.485], [3.277, 6.937, 16.174], [3.937, 5.362, 19.37], [3.811, 9.203, 19.268], [7.301, 5.89, 23.293], [3.801, 5.89, 23.292], [3.621, 0.702, 19.093], [9.051, 7.039, 23.714], [5.55, 9.844, 23.646], [6.215, 9.875, 15.821], [2.049, 4.598, 23.667], [5.552, 3.222, 22.199], [2.256, 8.392, 14.906], [4.776, 7.16, 14.8], [7.559, 5.29, 15.592], [0.301, 5.889, 23.292], [1.082, 3.033, 15.096], [3.799, 4.63, 21.714], [0.302, 0.633, 23.282], [9.199, 1.627, 16.603], [1.334, 7.212, 17.018], [9.22, 7.352, 15.964], [0.3, 4.631, 21.712], [5.551, 4.598, 23.667], [7.302, 4.632, 21.712], [1.714, 9.023, 19.972], [0.302, 2.108, 21.903], [9.054, 9.843, 23.647], [2.05, 7.039, 23.712], [1.142, 0.278, 15.716], [3.802, 7.354, 21.897], [0.3, 7.353, 21.895], [9.052, 8.469, 22.179], [7.6, 6.825, 17.968], [0.115, 9.21, 17.961], [2.053, 3.222, 22.198], [9.052, 1.782, 23.72], [7.301, 7.353, 21.896], [7.303, 2.108, 21.904], [0.108, 8.615, 13.707], [8.984, 3.531, 20.104], [1.077, 7.257, 18.952], [5.554, 1.782, 23.721], [2.052, 9.845, 23.647], [4.192, 5.623, 17.394], [3.156, 7.252, 19.336], [3.797, 9.878, 21.694], [8.52, 6.342, 14.421], [3.879, 10.359, 12.312], [8.58, 9.561, 12.739], [5.665, 8.891, 20.004], [2.057, 6.96, 12.583], [2.228, 9.666, 12.577], [0.956, 1.39, 13.296], [5.734, 3.956, 16.517], [7.576, 0.698, 16.006], [0.195, 1.638, 18.806], [8.493, 0.748, 19.707], [9.059, 8.69, 20.132], [7.36, 1.506, 14.326], [3.946, 10.464, 15.755], [7.622, 4.272, 18.15], [7.402, 9.649, 19.738], [4.462, 3.335, 19.106], [6.765, 1.858, 17.304]]}, "structure_after_r2SCAN": {"cell_angstrom": [10.5, 10.5, 29.0], "elements": "Si O O O O Si O Si O O O O O O O O Si O O O O Si Si O Si Si Si Si O O O O O O O O O Si O O O Si Si O O O Si O Si Si Si Si O O Si O O O O O O O Si Si O O Si Si O Si O O O O O O O Hf O O O O O O Hf Hf Hf Hf Hf Hf Hf O O Hf Hf Hf Hf Hf Hf Hf Hf Hf Hf O O O O O Hf O O O Hf O O Hf O O O O O O O O O O O O O Hf O O Hf O O O O O Hf O O O O O Ga Ga Sr O O O Sr Sr Ga O O O O Sr O Ga O O", "tags": "000001100110010111111111100010001000000110111110011101001001010011111110221112121112121112222121111112212212211121221112221222122211222211122112111111111111111111", "positions_angstrom": [[9.438, 1.567, 7.415], [3.667, 6.087, 7.574], [10.252, 8.343, 5.794], [7.912, 2.169, 7.568], [0.241, 3.894, 8.696], [5.491, 7.998, 13.582], [6.909, 5.218, 11.085], [0.986, 3.529, 7.323], [6.335, 0.138, 7.329], [9.977, 5.387, 15.164], [6.072, 1.872, 9.234], [3.45, 8.221, 9.098], [4.907, 9.695, 5.438], [0.765, 4.693, 13.038], [9.073, 8.654, 8.294], [2.188, 5.545, 15.137], [1.526, 8.46, 13.297], [3.288, 1.797, 12.94], [1.174, 5.509, 10.577], [6.552, 1.57, 11.799], [7.66, 7.708, 10.425], [6.382, 6.718, 10.806], [6.785, 2.507, 13.133], [4.863, 9.494, 13.314], [10.328, 5.019, 9.761], [6.342, 1.71, 7.685], [2.511, 9.424, 8.508], [1.383, 8.343, 5.998], [7.072, 7.984, 14.088], [2.467, 2.821, 7.445], [5.47, 8.047, 7.378], [5.261, 2.635, 6.868], [4.513, 2.946, 10.945], [9.355, 0.16, 6.634], [1.267, 4.969, 6.649], [10.402, 2.577, 6.559], [9.43, 6.233, 9.035], [3.481, 10.419, 5.849], [10.253, 1.352, 8.809], [1.646, 10.244, 9.61], [5.404, 6.557, 9.541], [2.72, 5.62, 6.328], [0.869, 4.756, 14.687], [9.364, 4.282, 10.82], [4.529, 0.28, 10.655], [2.389, 2.575, 17.398], [1.795, 5.509, 12.094], [7.583, 8.795, 6.049], [6.082, 9.27, 6.514], [4.011, 3.213, 12.452], [5.4, 1.63, 10.626], [9.092, 7.793, 9.615], [2.229, 6.995, 5.564], [10.154, 0.761, 11.387], [9.071, 9.065, 6.705], [2.196, 9.582, 5.279], [5.58, 7.303, 12.084], [1.453, 8.596, 7.604], [3.56, 4.339, 5.661], [8.778, 6.149, 12.627], [3.37, 10.364, 7.49], [9.971, 8.963, 10.415], [4.518, 7.212, 8.387], [3.714, 2.834, 6.348], [5.346, 3.304, 13.451], [7.938, 3.604, 12.874], [3.057, 2.462, 18.886], [8.273, 4.822, 11.873], [3.164, 4.598, 12.32], [0.074, 0.099, 10.003], [3.625, 8.907, 17.234], [3.457, 1.497, 5.418], [0.114, 10.125, 21.61], [3.618, 2.351, 21.818], [9.636, 6.144, 18.945], [8.711, 9.86, 15.441], [10.008, 3.947, 17.497], [7.117, 0.879, 23.199], [5.547, 6.062, 19.854], [7.113, 10.125, 21.612], [1.942, 3.087, 19.981], [7.427, 9.814, 17.836], [1.597, 5.52, 19.184], [5.365, 7.286, 23.63], [7.43, 5.817, 19.543], [3.616, 0.878, 23.197], [8.238, 2.478, 18.267], [7.277, 8.559, 16.412], [0.088, 9.05, 15.853], [1.865, 8.716, 22.094], [8.866, 3.47, 22.114], [8.864, 4.844, 23.584], [1.866, 2.029, 23.634], [8.856, 5.636, 16.928], [5.365, 8.716, 22.094], [10.193, 10.46, 19.54], [0.533, 2.062, 16.691], [0.2, 4.118, 19.396], [3.108, 7.095, 16.112], [3.74, 5.55, 19.31], [3.624, 9.396, 19.171], [7.114, 6.136, 23.209], [3.614, 6.136, 23.208], [3.424, 0.896, 19.024], [8.864, 7.285, 23.63], [5.364, 10.09, 23.561], [6.044, 9.994, 15.716], [1.863, 4.844, 23.583], [5.366, 3.468, 22.115], [2.123, 8.54, 14.826], [4.633, 7.26, 14.733], [7.398, 5.429, 15.506], [0.115, 6.135, 23.207], [0.897, 3.177, 15.062], [3.613, 4.876, 21.629], [0.116, 0.879, 23.198], [9.04, 1.714, 16.572], [1.165, 7.387, 16.944], [9.06, 7.496, 15.913], [0.114, 4.877, 21.628], [5.365, 4.844, 23.583], [7.116, 4.878, 21.628], [1.524, 9.232, 19.885], [0.115, 2.354, 21.819], [8.868, 10.088, 23.562], [1.864, 7.285, 23.628], [0.979, 0.431, 15.593], [3.615, 7.599, 21.813], [0.114, 7.599, 21.811], [8.865, 8.715, 22.095], [7.387, 7.001, 17.881], [-0.048, 9.422, 17.865], [1.867, 3.468, 22.114], [8.866, 2.028, 23.636], [7.115, 7.599, 21.812], [7.117, 2.354, 21.82], [-0.045, 8.684, 13.641], [8.794, 3.744, 20.02], [0.891, 7.446, 18.875], [5.368, 2.028, 23.637], [1.866, 10.091, 23.563], [4.027, 5.813, 17.342], [2.96, 7.445, 19.278], [3.61, 10.124, 21.61], [8.384, 6.478, 14.346], [3.734, 10.423, 12.214], [8.409, 9.818, 12.821], [5.481, 9.117, 19.914], [1.955, 7.069, 12.537], [2.073, 9.786, 12.514], [0.85, 1.583, 13.211], [5.544, 4.148, 16.436], [7.412, 0.808, 15.983], [0.03, 1.838, 18.753], [8.304, 0.958, 19.611], [8.871, 8.909, 20.039], [7.312, 1.499, 14.226], [3.784, 10.576, 15.596], [7.416, 4.457, 18.07], [7.214, 9.873, 19.636], [4.288, 3.523, 19.022], [6.596, 2.051, 17.179]]}, "run_times": ["melt and quench of 2 cells with the learned potential PET-MAD, 64 runs (162 atoms): 2,303 to 5,479 s each on 4 vCPUs (AMD EPYC, Intel Xeon).", "r²SCAN relaxation, 128 runs (162 atoms): 106 to 926 s each on 16 vCPUs (AMD EPYC, Intel Xeon).", "HSE06 single point, 4 runs (162 atoms): 407 to 569 s each on 16 vCPUs (AMD EPYC)."]}